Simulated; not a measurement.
{"material": "amorphous Ta₀.₆Al₀.₄O₂.₁ on 4H-SiC", "family": "amorphous insulators on GaN and silicon carbide", "design": {"channel": "4H-SiC", "host": "Ta", "guest": "Al", "share": 0.4, "nitrogen": 0}, "what": "one periodic stack of amorphous Ta₀.₆Al₀.₄O₂.₁ and 4H-SiC(0001), with two interfaces", "formula": "Al12Ta18C120H24O75Si120", "method": "Quenched from the melt with the learned potential PET-MAD, and partly relaxed in r²SCAN with the channel's inner planes held. The barriers use this stack's line-up, HSE06 edges for the channel, and dielectric-dependent PBE0 edges for the vibrating glass. The channel is two mirrored halves, whose backs are capped with hydrogen and face each other across a gap.", "check_against_measurements": {"summary": "Barriers for holes were compared with 18 photoemission values from three groups, mostly of simple oxides on GaN. A change of insulator within one group's values was 0.63 eV off, against 1.03 eV for predicting no change, but among the metal oxides alone it was hardly better than predicting no change. Barriers for electrons failed the same check (1.6 eV off, no better than no change), and oxynitrides, the interface's own dipole and the other properties are unchecked.", "properties": {"barrier for holes": {"bar": "missed, with an error in a change of 0.63 eV, where 0.5 was allowed and predicting no change gives 1.03", "least_change_taken_as_resolved": "0.65 eV"}}, "failed": {"barrier for electrons": "an error in a change of 1.63 eV, against a bar of 0.50 and 1.60 for predicting no change"}}, "caveats": ["The hybrid's gaps of these glasses can miss those of real films by about 2 eV either way. Silica's is 9.9 eV against a measured 8.9 (Afanas'ev and Stesmans, 2000), and MgO's barriers on GaN are 2.3 eV for holes and 0.1 for electrons, against a measured 1.2 and 2.8 (Supardan and colleagues, 2019)."], "caution": "Some of these results are doubtful; see the notes after them.", "quench_ps": 13.8, "barriers_ev": {"electrons": 0.951, "holes": 2.28}, "r2scan_gap_at_one_k_point_ev": 1.464, "largest_force_left_ev_angstrom": 0.066, "structure_from_learned_potential": {"lattice_angstrom": [[9.228, 5.328, 0.0], [-9.228, 5.328, 0.0], [0.0, 0.0, 44.849]], "sites_fractional": [["Si", 0.9979, 0.5, 0.6113], ["Si", 0.1603, 0.8343, 0.6117], ["Si", 0.9951, 0.9969, 0.6101], ["Si", 0.1613, 0.3364, 0.6102], ["Si", 0.3309, 0.6684, 0.6118], ["Si", 0.3329, 0.1672, 0.6036], ["Si", 0.4975, 0.4998, 0.612], ["Si", 0.6669, 0.8345, 0.6111], ["Si", 0.5025, 0.0056, 0.6138], ["Si", 0.6725, 0.3369, 0.6114], ["Si", 0.8329, 0.6666, 0.6104], ["Si", 0.8344, 0.1652, 0.6115], ["C", 0.1649, 0.6687, 0.5977], ["C", 0.3331, 0.9996, 0.5979], ["C", 0.1652, 0.1681, 0.5978], ["C", 0.3323, 0.5014, 0.5974], ["C", 0.4979, 0.836, 0.5987], ["C", 0.5013, 0.3342, 0.5977], ["C", 0.6634, 0.6646, 0.5975], ["C", 0.8329, 0.0002, 0.5957], ["C", 0.6669, 0.1675, 0.598], ["C", 0.8341, 0.5012, 0.5962], ["C", 0.9978, 0.834, 0.5959], ["C", 0.9966, 0.3342, 0.5962], ["Si", 0.1659, 0.6667, 0.5554], ["Si", 0.3337, 0.9991, 0.5546], ["Si", 0.1657, 0.1668, 0.5543], ["Si", 0.3334, 0.5011, 0.5551], ["Si", 0.4997, 0.8342, 0.5558], ["Si", 0.5011, 0.3342, 0.5544], ["Si", 0.666, 0.6665, 0.5553], ["Si", 0.8329, 0.9997, 0.5546], ["Si", 0.6671, 0.1665, 0.5556], ["Si", 0.834, 0.5, 0.5547], ["Si", 0.999, 0.8328, 0.5546], ["Si", 0.9989, 0.3337, 0.5547], ["C", 0.1667, 0.5, 0.541], ["C", 0.3333, 0.8333, 0.541], ["C", 0.1667, 1.0, 0.541], ["C", 0.3333, 0.3333, 0.541], ["C", 0.5, 0.6667, 0.541], ["C", 0.5, 0.1667, 0.541], ["C", 0.6667, 0.5, 0.541], ["C", 0.8333, 0.8333, 0.541], ["C", 0.6667, 1.0, 0.541], ["C", 0.8333, 0.3333, 0.541], ["C", 0.0, 0.6667, 0.541], ["C", 0.0, 0.1667, 0.541], ["Si", 0.1667, 0.5, 0.4988], ["Si", 0.3333, 0.8333, 0.4988], ["Si", 0.1667, 1.0, 0.4988], ["Si", 0.3333, 0.3333, 0.4988], ["Si", 0.5, 0.6667, 0.4988], ["Si", 0.5, 0.1667, 0.4988], ["Si", 0.6667, 0.5, 0.4988], ["Si", 0.8333, 0.8333, 0.4988], ["Si", 0.6667, 1.0, 0.4988], ["Si", 0.8333, 0.3333, 0.4988], ["Si", 0.0, 0.6667, 0.4988], ["Si", 0.0, 0.1667, 0.4988], ["C", 0.1667, 0.6667, 0.4847], ["C", 0.3333, 0.0, 0.4847], ["C", 0.1667, 0.1667, 0.4847], ["C", 0.3333, 0.5, 0.4847], ["C", 0.5, 0.8333, 0.4847], ["C", 0.5, 0.3333, 0.4847], ["C", 0.6667, 0.6667, 0.4847], ["C", 0.8333, 0.0, 0.4847], ["C", 0.6667, 0.1667, 0.4847], ["C", 0.8333, 0.5, 0.4847], ["C", 0.0, 0.8333, 0.4847], ["C", 0.0, 0.3333, 0.4847], ["Si", 0.1667, 0.6667, 0.4426], ["Si", 0.3333, 0.0, 0.4426], ["Si", 0.1667, 0.1667, 0.4426], ["Si", 0.3333, 0.5, 0.4426], ["Si", 0.5, 0.8333, 0.4426], ["Si", 0.5, 0.3333, 0.4426], ["Si", 0.6667, 0.6667, 0.4426], ["Si", 0.8333, 0.0, 0.4426], ["Si", 0.6667, 0.1667, 0.4426], ["Si", 0.8333, 0.5, 0.4426], ["Si", 0.0, 0.8333, 0.4426], ["Si", 0.0, 0.3333, 0.4426], ["C", 1.0, 0.5, 0.4287], ["C", 0.1667, 0.8333, 0.4287], ["C", 0.0, 0.0, 0.4287], ["C", 0.1667, 0.3333, 0.4287], ["C", 0.3333, 0.6667, 0.4287], ["C", 0.3333, 0.1667, 0.4287], ["C", 0.5, 0.5, 0.4287], ["C", 0.6667, 0.8333, 0.4287], ["C", 0.5, 1.0, 0.4287], ["C", 0.6667, 0.3333, 0.4287], ["C", 0.8333, 0.6667, 0.4287], ["C", 0.8333, 0.1667, 0.4287], ["Si", 1.0, 0.5, 0.3865], ["Si", 0.1667, 0.8333, 0.3865], ["Si", 0.0, 0.0, 0.3865], ["Si", 0.1667, 0.3333, 0.3865], ["Si", 0.3333, 0.6667, 0.3865], ["Si", 0.3333, 0.1667, 0.3865], ["Si", 0.5, 0.5, 0.3865], ["Si", 0.6667, 0.8333, 0.3865], ["Si", 0.5, 1.0, 0.3865], ["Si", 0.6667, 0.3333, 0.3865], ["Si", 0.8333, 0.6667, 0.3865], ["Si", 0.8333, 0.1667, 0.3865], ["C", 0.1667, 0.6667, 0.3724], ["C", 0.3333, 0.0, 0.3724], ["C", 0.1667, 0.1667, 0.3724], ["C", 0.3333, 0.5, 0.3724], ["C", 0.5, 0.8333, 0.3724], ["C", 0.5, 0.3333, 0.3724], ["C", 0.6667, 0.6667, 0.3724], ["C", 0.8333, 0.0, 0.3724], ["C", 0.6667, 0.1667, 0.3724], ["C", 0.8333, 0.5, 0.3724], ["C", 0.0, 0.8333, 0.3724], ["C", 0.0, 0.3333, 0.3724], ["H", 0.1667, 0.6667, 0.3486], ["H", 0.3333, 0.0, 0.3486], ["H", 0.1667, 0.1667, 0.3486], ["H", 0.3333, 0.5, 0.3486], ["H", 0.5, 0.8333, 0.3486], ["H", 0.5, 0.3333, 0.3486], ["H", 0.6667, 0.6667, 0.3486], ["H", 0.8333, 0.0, 0.3486], ["H", 0.6667, 0.1667, 0.3486], ["H", 0.8333, 0.5, 0.3486], ["H", 0.0, 0.8333, 0.3486], ["H", 0.0, 0.3333, 0.3486], ["Si", 0.001, 0.5027, 0.0008], ["Si", 0.1675, 0.8357, 0.0018], ["Si", 0.003, 0.0062, 0.0001], ["Si", 0.1701, 0.3391, 0.9998], ["Si", 0.3371, 0.6711, 0.9994], ["Si", 0.341, 0.1698, 0.9983], ["Si", 0.5008, 0.5031, 0.9988], ["Si", 0.6733, 0.8362, 0.9994], ["Si", 0.4988, 0.9986, 0.999], ["Si", 0.6674, 0.3354, 0.9993], ["Si", 0.8362, 0.6716, 0.0008], ["Si", 0.8365, 0.1734, 0.9994], ["C", 0.1692, 0.6681, 0.0143], ["C", 0.3354, 0.0023, 0.0142], ["C", 0.1724, 0.1719, 0.0126], ["C", 0.3348, 0.5041, 0.0138], ["C", 0.5034, 0.8353, 0.0132], ["C", 0.5025, 0.337, 0.0134], ["C", 0.6678, 0.6673, 0.0141], ["C", 0.8367, 0.0065, 0.0141], ["C", 0.6663, 0.1671, 0.0132], ["C", 0.8342, 0.5024, 0.014], ["C", 0.0019, 0.8388, 0.0148], ["C", 0.0033, 0.3373, 0.0142], ["Si", 0.1673, 0.6665, 0.0563], ["Si", 0.334, 0.0009, 0.0561], ["Si", 0.168, 0.1676, 0.0555], ["Si", 0.3335, 0.5008, 0.0559], ["Si", 0.5007, 0.8337, 0.0557], ["Si", 0.5005, 0.334, 0.0556], ["Si", 0.6666, 0.6664, 0.0559], ["Si", 0.8337, 0.0012, 0.0559], ["Si", 0.6663, 0.1662, 0.0556], ["Si", 0.833, 0.5002, 0.0561], ["Si", 0.0001, 0.8345, 0.0564], ["Si", 0.0007, 0.3339, 0.0562], ["C", 0.1667, 0.5, 0.0701], ["C", 0.3333, 0.8333, 0.0701], ["C", 0.1667, 1.0, 0.0701], ["C", 0.3333, 0.3333, 0.0701], ["C", 0.5, 0.6667, 0.0701], ["C", 0.5, 0.1667, 0.0701], ["C", 0.6667, 0.5, 0.0701], ["C", 0.8333, 0.8333, 0.0701], ["C", 0.6667, 1.0, 0.0701], ["C", 0.8333, 0.3333, 0.0701], ["C", 0.0, 0.6667, 0.0701], ["C", 0.0, 0.1667, 0.0701], ["Si", 0.1667, 0.5, 0.1123], ["Si", 0.3333, 0.8333, 0.1123], ["Si", 0.1667, 1.0, 0.1123], ["Si", 0.3333, 0.3333, 0.1123], ["Si", 0.5, 0.6667, 0.1123], ["Si", 0.5, 0.1667, 0.1123], ["Si", 0.6667, 0.5, 0.1123], ["Si", 0.8333, 0.8333, 0.1123], ["Si", 0.6667, 1.0, 0.1123], ["Si", 0.8333, 0.3333, 0.1123], ["Si", 0.0, 0.6667, 0.1123], ["Si", 0.0, 0.1667, 0.1123], ["C", 0.1667, 0.6667, 0.1263], ["C", 0.3333, 0.0, 0.1263], ["C", 0.1667, 0.1667, 0.1263], ["C", 0.3333, 0.5, 0.1263], ["C", 0.5, 0.8333, 0.1263], ["C", 0.5, 0.3333, 0.1263], ["C", 0.6667, 0.6667, 0.1263], ["C", 0.8333, 0.0, 0.1263], ["C", 0.6667, 0.1667, 0.1263], ["C", 0.8333, 0.5, 0.1263], ["C", 0.0, 0.8333, 0.1263], ["C", 0.0, 0.3333, 0.1263], ["Si", 0.1667, 0.6667, 0.1684], ["Si", 0.3333, 0.0, 0.1684], ["Si", 0.1667, 0.1667, 0.1684], ["Si", 0.3333, 0.5, 0.1684], ["Si", 0.5, 0.8333, 0.1684], ["Si", 0.5, 0.3333, 0.1684], ["Si", 0.6667, 0.6667, 0.1684], ["Si", 0.8333, 0.0, 0.1684], ["Si", 0.6667, 0.1667, 0.1684], ["Si", 0.8333, 0.5, 0.1684], ["Si", 0.0, 0.8333, 0.1684], ["Si", 0.0, 0.3333, 0.1684], ["C", 1.0, 0.5, 0.1823], ["C", 0.1667, 0.8333, 0.1823], ["C", 0.0, 0.0, 0.1823], ["C", 0.1667, 0.3333, 0.1823], ["C", 0.3333, 0.6667, 0.1823], ["C", 0.3333, 0.1667, 0.1823], ["C", 0.5, 0.5, 0.1823], ["C", 0.6667, 0.8333, 0.1823], ["C", 0.5, 1.0, 0.1823], ["C", 0.6667, 0.3333, 0.1823], ["C", 0.8333, 0.6667, 0.1823], ["C", 0.8333, 0.1667, 0.1823], ["Si", 1.0, 0.5, 0.2246], ["Si", 0.1667, 0.8333, 0.2246], ["Si", 0.0, 0.0, 0.2246], ["Si", 0.1667, 0.3333, 0.2246], ["Si", 0.3333, 0.6667, 0.2246], ["Si", 0.3333, 0.1667, 0.2246], ["Si", 0.5, 0.5, 0.2246], ["Si", 0.6667, 0.8333, 0.2246], ["Si", 0.5, 1.0, 0.2246], ["Si", 0.6667, 0.3333, 0.2246], ["Si", 0.8333, 0.6667, 0.2246], ["Si", 0.8333, 0.1667, 0.2246], ["C", 0.1667, 0.6667, 0.2386], ["C", 0.3333, 0.0, 0.2386], ["C", 0.1667, 0.1667, 0.2386], ["C", 0.3333, 0.5, 0.2386], ["C", 0.5, 0.8333, 0.2386], ["C", 0.5, 0.3333, 0.2386], ["C", 0.6667, 0.6667, 0.2386], ["C", 0.8333, 0.0, 0.2386], ["C", 0.6667, 0.1667, 0.2386], ["C", 0.8333, 0.5, 0.2386], ["C", 0.0, 0.8333, 0.2386], ["C", 0.0, 0.3333, 0.2386], ["H", 0.1667, 0.6667, 0.2625], ["H", 0.3333, 0.0, 0.2625], ["H", 0.1667, 0.1667, 0.2625], ["H", 0.3333, 0.5, 0.2625], ["H", 0.5, 0.8333, 0.2625], ["H", 0.5, 0.3333, 0.2625], ["H", 0.6667, 0.6667, 0.2625], ["H", 0.8333, 0.0, 0.2625], ["H", 0.6667, 0.1667, 0.2625], ["H", 0.8333, 0.5, 0.2625], ["H", 0.0, 0.8333, 0.2625], ["H", 0.0, 0.3333, 0.2625], ["O", 0.3656, 0.9769, 0.9113], ["O", 0.3265, 0.7399, 0.8661], ["O", 0.84, 0.1511, 0.6472], ["O", 0.671, 0.1927, 0.9192], ["O", 0.283, 0.4286, 0.6921], ["O", 0.9395, 0.5519, 0.8158], ["O", 0.6709, 0.3273, 0.9629], ["O", 0.6918, 0.9928, 0.6966], ["O", 0.1706, 0.9923, 0.7008], ["O", 0.2798, 0.9709, 0.8538], ["O", 0.0423, 0.7339, 0.8711], ["Ta", 0.6905, 0.8893, 0.8911], ["O", 0.1364, 0.4241, 0.8003], ["O", 0.8658, 0.5138, 0.918], ["O", 0.5406, 0.6742, 0.7006], ["Ta", 0.2798, 0.3531, 0.8061], ["Ta", 0.4901, 0.1607, 0.9307], ["O", 0.72, 0.7376, 0.9099], ["Ta", 0.0188, 0.1801, 0.933], ["O", 0.9478, 0.5636, 0.7551], ["O", 0.1755, 0.3492, 0.962], ["Al", 0.2804, 0.5523, 0.8732], ["O", 0.6719, 0.4018, 0.7698], ["O", 0.8573, 0.8611, 0.8609], ["Ta", 0.0305, 0.8663, 0.6788], ["Al", 0.3414, 0.5095, 0.9443], ["O", 0.9559, 0.3047, 0.9115], ["Al", 0.2345, 0.8356, 0.882], ["O", 0.8365, 0.0158, 0.7947], ["Al", 0.0977, 0.542, 0.8221], ["Ta", 0.4836, 0.4885, 0.6911], ["O", 0.7689, 0.079, 0.8718], ["Al", 0.8259, 0.9959, 0.6646], ["O", 0.5334, 0.157, 0.7245], ["O", 0.6896, 0.3579, 0.6471], ["Ta", 0.0178, 0.6749, 0.9373], ["O", 0.9972, 0.0125, 0.9633], ["Ta", 0.9599, 0.2212, 0.7891], ["Ta", 0.8919, 0.2816, 0.8688], ["O", 0.1046, 0.5131, 0.7086], ["Ta", 0.7397, 0.8169, 0.7866], ["O", 0.1414, 0.34, 0.6458], ["O", 0.4807, 0.5017, 0.963], ["Al", 0.5782, 0.6109, 0.8416], ["O", 0.4876, 0.4804, 0.6481], ["O", 0.8614, 0.8932, 0.6932], ["Ta", 0.4943, 0.2682, 0.7528], ["Al", 0.6928, 0.8346, 0.7103], ["O", 0.1226, 0.203, 0.7818], ["O", 0.8567, 0.2044, 0.9634], ["Ta", 0.5305, 0.0259, 0.6933], ["O", 0.539, 0.2751, 0.8406], ["O", 0.5457, 0.7718, 0.7992], ["O", 0.1475, 0.1996, 0.9072], ["O", 0.8457, 0.665, 0.6461], ["O", 0.3421, 0.6711, 0.9617], ["O", 0.4788, 0.9829, 0.9625], ["Ta", 0.4353, 0.8082, 0.8272], ["O", 0.6739, 0.5121, 0.6958], ["O", 0.4982, 0.2932, 0.9027], ["O", 0.9712, 0.6798, 0.6951], ["O", 0.695, 0.8148, 0.748], ["O", 0.2527, 0.7047, 0.8107], ["O", 0.6795, 0.8472, 0.6465], ["O", 0.4955, 0.9991, 0.8209], ["Ta", 0.3859, 0.1104, 0.826], ["O", 0.8563, 0.6932, 0.9644], ["O", 0.0011, 0.498, 0.6484], ["O", 0.9879, 0.9956, 0.6465], ["O", 0.1597, 0.8166, 0.966], ["Al", 0.6205, 0.3686, 0.8736], ["O", 0.1956, 0.7197, 0.9168], ["O", 0.4219, 0.3944, 0.7801], ["O", 0.1533, 0.853, 0.647], ["Al", 0.9523, 0.4342, 0.7316], ["Al", 0.381, 0.8345, 0.9354], ["O", 0.6763, 0.5535, 0.8656], ["O", 0.5799, 0.7714, 0.8554], ["O", 0.0983, 0.4628, 0.8585], ["O", 0.2656, 0.2023, 0.8292], ["O", 0.5016, 0.0259, 0.6502], ["Ta", 0.8404, 0.5782, 0.785], ["O", 0.8957, 0.2592, 0.8257], ["O", 0.6805, 0.6289, 0.8089], ["O", 0.8556, 0.0008, 0.9188], ["Ta", 0.1756, 0.4971, 0.6724], ["O", 0.7822, 0.3639, 0.869], ["O", 0.3784, 0.5104, 0.8402], ["Ta", 0.8669, 0.7224, 0.8814], ["O", 0.9764, 0.8175, 0.9189], ["O", 0.3133, 0.6551, 0.6486], ["Al", 0.8375, 0.8406, 0.9428], ["O", 0.4313, 0.346, 0.7231], ["O", 0.3268, 0.521, 0.907], ["Al", 0.8231, 0.3353, 0.9393], ["O", 0.364, 0.1694, 0.9624], ["O", 0.8954, 0.7749, 0.7781], ["O", 0.3877, 0.1254, 0.7821], ["O", 0.6946, 0.8355, 0.9643], ["O", 0.9129, 0.286, 0.7555], ["O", 0.5312, 0.8543, 0.9125], ["Ta", 0.8236, 0.5039, 0.6766], ["O", 0.8246, 0.3698, 0.7028], ["O", 0.9872, 0.5031, 0.9639], ["O", 0.3918, 0.8606, 0.7042]]}, "structure_after_r2scan": {"lattice_angstrom": [[9.228, 5.328, 0.0], [-9.228, 5.328, 0.0], [0.0, 0.0, 44.849]], "sites_fractional": [["Si", 0.9972, 0.4987, 0.6112], ["Si", 0.1602, 0.8337, 0.6115], ["Si", 0.9944, 0.9953, 0.6101], ["Si", 0.1608, 0.3346, 0.6103], ["Si", 0.3296, 0.6664, 0.612], ["Si", 0.3324, 0.1662, 0.6039], ["Si", 0.4967, 0.4983, 0.6122], ["Si", 0.6658, 0.8324, 0.6112], ["Si", 0.5012, 0.0035, 0.6136], ["Si", 0.6717, 0.3358, 0.6115], ["Si", 0.8327, 0.6655, 0.6107], ["Si", 0.8332, 0.1633, 0.6119], ["C", 0.1645, 0.6678, 0.5979], ["C", 0.3326, 0.9988, 0.5977], ["C", 0.1644, 0.1667, 0.5978], ["C", 0.3316, 0.5, 0.5976], ["C", 0.497, 0.8341, 0.5988], ["C", 0.5007, 0.3333, 0.5977], ["C", 0.6632, 0.6635, 0.5976], ["C", 0.8319, 0.9987, 0.5959], ["C", 0.6664, 0.1664, 0.5982], ["C", 0.8337, 0.5002, 0.5963], ["C", 0.9973, 0.8329, 0.5959], ["C", 0.9958, 0.3324, 0.5964], ["Si", 0.1657, 0.6665, 0.5555], ["Si", 0.3336, 0.9991, 0.5545], ["Si", 0.1656, 0.1666, 0.5542], ["Si", 0.3333, 0.5009, 0.5553], ["Si", 0.4996, 0.8337, 0.5558], ["Si", 0.5009, 0.3339, 0.5544], ["Si", 0.6659, 0.6662, 0.5554], ["Si", 0.8327, 0.9993, 0.5547], ["Si", 0.6672, 0.1664, 0.5557], ["Si", 0.834, 0.4999, 0.5548], ["Si", 0.9987, 0.8325, 0.5546], ["Si", 0.9986, 0.3334, 0.5549], ["C", 0.1667, 0.5, 0.541], ["C", 0.3333, 0.8333, 0.541], ["C", 0.1667, 1.0, 0.541], ["C", 0.3333, 0.3333, 0.541], ["C", 0.5, 0.6667, 0.541], ["C", 0.5, 0.1667, 0.541], ["C", 0.6667, 0.5, 0.541], ["C", 0.8333, 0.8333, 0.541], ["C", 0.6667, 1.0, 0.541], ["C", 0.8333, 0.3333, 0.541], ["C", 0.0, 0.6667, 0.541], ["C", 0.0, 0.1667, 0.541], ["Si", 0.1667, 0.5, 0.4988], ["Si", 0.3333, 0.8333, 0.4988], ["Si", 0.1667, 1.0, 0.4988], ["Si", 0.3333, 0.3333, 0.4988], ["Si", 0.5, 0.6667, 0.4988], ["Si", 0.5, 0.1667, 0.4988], ["Si", 0.6667, 0.5, 0.4988], ["Si", 0.8333, 0.8333, 0.4988], ["Si", 0.6667, 1.0, 0.4988], ["Si", 0.8333, 0.3333, 0.4988], ["Si", 0.0, 0.6667, 0.4988], ["Si", 0.0, 0.1667, 0.4988], ["C", 0.1667, 0.6667, 0.4847], ["C", 0.3333, 0.0, 0.4847], ["C", 0.1667, 0.1667, 0.4847], ["C", 0.3333, 0.5, 0.4847], ["C", 0.5, 0.8333, 0.4847], ["C", 0.5, 0.3333, 0.4847], ["C", 0.6667, 0.6667, 0.4847], ["C", 0.8333, 0.0, 0.4847], ["C", 0.6667, 0.1667, 0.4847], ["C", 0.8333, 0.5, 0.4847], ["C", 0.0, 0.8333, 0.4847], ["C", 0.0, 0.3333, 0.4847], ["Si", 0.1667, 0.6667, 0.4426], ["Si", 0.3333, 0.0, 0.4426], ["Si", 0.1667, 0.1667, 0.4426], ["Si", 0.3333, 0.5, 0.4426], ["Si", 0.5, 0.8333, 0.4426], ["Si", 0.5, 0.3333, 0.4426], ["Si", 0.6667, 0.6667, 0.4426], ["Si", 0.8333, 0.0, 0.4426], ["Si", 0.6667, 0.1667, 0.4426], ["Si", 0.8333, 0.5, 0.4426], ["Si", 0.0, 0.8333, 0.4426], ["Si", 0.0, 0.3333, 0.4426], ["C", 1.0, 0.5, 0.4287], ["C", 0.1667, 0.8333, 0.4287], ["C", 0.0, 0.0, 0.4287], ["C", 0.1667, 0.3333, 0.4287], ["C", 0.3333, 0.6667, 0.4287], ["C", 0.3333, 0.1667, 0.4287], ["C", 0.5, 0.5, 0.4287], ["C", 0.6667, 0.8333, 0.4287], ["C", 0.5, 1.0, 0.4287], ["C", 0.6667, 0.3333, 0.4287], ["C", 0.8333, 0.6667, 0.4287], ["C", 0.8333, 0.1667, 0.4287], ["Si", 1.0, 0.5, 0.3865], ["Si", 0.1667, 0.8333, 0.3865], ["Si", 0.0, 0.0, 0.3865], ["Si", 0.1667, 0.3333, 0.3865], ["Si", 0.3333, 0.6667, 0.3865], ["Si", 0.3333, 0.1667, 0.3865], ["Si", 0.5, 0.5, 0.3865], ["Si", 0.6667, 0.8333, 0.3865], ["Si", 0.5, 1.0, 0.3865], ["Si", 0.6667, 0.3333, 0.3865], ["Si", 0.8333, 0.6667, 0.3865], ["Si", 0.8333, 0.1667, 0.3865], ["C", 0.1667, 0.6667, 0.3724], ["C", 0.3333, 0.0, 0.3724], ["C", 0.1667, 0.1667, 0.3724], ["C", 0.3333, 0.5, 0.3724], ["C", 0.5, 0.8333, 0.3724], ["C", 0.5, 0.3333, 0.3724], ["C", 0.6667, 0.6667, 0.3724], ["C", 0.8333, 0.0, 0.3724], ["C", 0.6667, 0.1667, 0.3724], ["C", 0.8333, 0.5, 0.3724], ["C", 0.0, 0.8333, 0.3724], ["C", 0.0, 0.3333, 0.3724], ["H", 0.1667, 0.6667, 0.3486], ["H", 0.3333, 0.0, 0.3486], ["H", 0.1667, 0.1667, 0.3486], ["H", 0.3333, 0.5, 0.3486], ["H", 0.5, 0.8333, 0.3486], ["H", 0.5, 0.3333, 0.3486], ["H", 0.6667, 0.6667, 0.3486], ["H", 0.8333, 0.0, 0.3486], ["H", 0.6667, 0.1667, 0.3486], ["H", 0.8333, 0.5, 0.3486], ["H", 0.0, 0.8333, 0.3486], ["H", 0.0, 0.3333, 0.3486], ["Si", 0.9997, 0.4993, 0.0012], ["Si", 0.1665, 0.8322, 0.0019], ["Si", 0.0018, 0.0025, 0.0005], ["Si", 0.1683, 0.3347, 0.0001], ["Si", 0.336, 0.6674, 0.9999], ["Si", 0.3399, 0.1663, 0.9987], ["Si", 0.4999, 0.4996, 0.9991], ["Si", 0.6725, 0.8327, 0.9996], ["Si", 0.4978, 0.9947, 0.9994], ["Si", 0.6661, 0.3316, 0.9995], ["Si", 0.8352, 0.668, 0.0011], ["Si", 0.8352, 0.1696, 0.9997], ["C", 0.1684, 0.6652, 0.0143], ["C", 0.3343, 0.999, 0.0141], ["C", 0.1714, 0.1685, 0.0126], ["C", 0.3334, 0.5004, 0.0139], ["C", 0.5029, 0.8321, 0.0133], ["C", 0.5017, 0.3341, 0.0134], ["C", 0.6669, 0.6642, 0.0142], ["C", 0.8358, 0.0034, 0.0141], ["C", 0.6653, 0.1639, 0.0132], ["C", 0.8332, 0.4992, 0.0141], ["C", 0.0013, 0.8359, 0.0148], ["C", 0.0023, 0.3343, 0.0142], ["Si", 0.1671, 0.6659, 0.0563], ["Si", 0.3337, 0.0002, 0.056], ["Si", 0.1678, 0.167, 0.0556], ["Si", 0.3331, 0.5001, 0.056], ["Si", 0.5006, 0.8331, 0.0557], ["Si", 0.5004, 0.3336, 0.0556], ["Si", 0.6664, 0.6657, 0.056], ["Si", 0.8335, 0.0007, 0.056], ["Si", 0.666, 0.1655, 0.0557], ["Si", 0.8326, 0.4996, 0.0561], ["Si", 0.0, 0.8341, 0.0565], ["Si", 0.0006, 0.3335, 0.0562], ["C", 0.1667, 0.5, 0.0701], ["C", 0.3333, 0.8333, 0.0701], ["C", 0.1667, 1.0, 0.0701], ["C", 0.3333, 0.3333, 0.0701], ["C", 0.5, 0.6667, 0.0701], ["C", 0.5, 0.1667, 0.0701], ["C", 0.6667, 0.5, 0.0701], ["C", 0.8333, 0.8333, 0.0701], ["C", 0.6667, 1.0, 0.0701], ["C", 0.8333, 0.3333, 0.0701], ["C", 0.0, 0.6667, 0.0701], ["C", 0.0, 0.1667, 0.0701], ["Si", 0.1667, 0.5, 0.1123], ["Si", 0.3333, 0.8333, 0.1123], ["Si", 0.1667, 1.0, 0.1123], ["Si", 0.3333, 0.3333, 0.1123], ["Si", 0.5, 0.6667, 0.1123], ["Si", 0.5, 0.1667, 0.1123], ["Si", 0.6667, 0.5, 0.1123], ["Si", 0.8333, 0.8333, 0.1123], ["Si", 0.6667, 1.0, 0.1123], ["Si", 0.8333, 0.3333, 0.1123], ["Si", 0.0, 0.6667, 0.1123], ["Si", 0.0, 0.1667, 0.1123], ["C", 0.1667, 0.6667, 0.1263], ["C", 0.3333, 0.0, 0.1263], ["C", 0.1667, 0.1667, 0.1263], ["C", 0.3333, 0.5, 0.1263], ["C", 0.5, 0.8333, 0.1263], ["C", 0.5, 0.3333, 0.1263], ["C", 0.6667, 0.6667, 0.1263], ["C", 0.8333, 0.0, 0.1263], ["C", 0.6667, 0.1667, 0.1263], ["C", 0.8333, 0.5, 0.1263], ["C", 0.0, 0.8333, 0.1263], ["C", 0.0, 0.3333, 0.1263], ["Si", 0.1667, 0.6667, 0.1684], ["Si", 0.3333, 0.0, 0.1684], ["Si", 0.1667, 0.1667, 0.1684], ["Si", 0.3333, 0.5, 0.1684], ["Si", 0.5, 0.8333, 0.1684], ["Si", 0.5, 0.3333, 0.1684], ["Si", 0.6667, 0.6667, 0.1684], ["Si", 0.8333, 0.0, 0.1684], ["Si", 0.6667, 0.1667, 0.1684], ["Si", 0.8333, 0.5, 0.1684], ["Si", 0.0, 0.8333, 0.1684], ["Si", 0.0, 0.3333, 0.1684], ["C", 1.0, 0.5, 0.1823], ["C", 0.1667, 0.8333, 0.1823], ["C", 0.0, 0.0, 0.1823], ["C", 0.1667, 0.3333, 0.1823], ["C", 0.3333, 0.6667, 0.1823], ["C", 0.3333, 0.1667, 0.1823], ["C", 0.5, 0.5, 0.1823], ["C", 0.6667, 0.8333, 0.1823], ["C", 0.5, 1.0, 0.1823], ["C", 0.6667, 0.3333, 0.1823], ["C", 0.8333, 0.6667, 0.1823], ["C", 0.8333, 0.1667, 0.1823], ["Si", 1.0, 0.5, 0.2246], ["Si", 0.1667, 0.8333, 0.2246], ["Si", 0.0, 0.0, 0.2246], ["Si", 0.1667, 0.3333, 0.2246], ["Si", 0.3333, 0.6667, 0.2246], ["Si", 0.3333, 0.1667, 0.2246], ["Si", 0.5, 0.5, 0.2246], ["Si", 0.6667, 0.8333, 0.2246], ["Si", 0.5, 1.0, 0.2246], ["Si", 0.6667, 0.3333, 0.2246], ["Si", 0.8333, 0.6667, 0.2246], ["Si", 0.8333, 0.1667, 0.2246], ["C", 0.1667, 0.6667, 0.2386], ["C", 0.3333, 0.0, 0.2386], ["C", 0.1667, 0.1667, 0.2386], ["C", 0.3333, 0.5, 0.2386], ["C", 0.5, 0.8333, 0.2386], ["C", 0.5, 0.3333, 0.2386], ["C", 0.6667, 0.6667, 0.2386], ["C", 0.8333, 0.0, 0.2386], ["C", 0.6667, 0.1667, 0.2386], ["C", 0.8333, 0.5, 0.2386], ["C", 0.0, 0.8333, 0.2386], ["C", 0.0, 0.3333, 0.2386], ["H", 0.1667, 0.6667, 0.2625], ["H", 0.3333, 0.0, 0.2625], ["H", 0.1667, 0.1667, 0.2625], ["H", 0.3333, 0.5, 0.2625], ["H", 0.5, 0.8333, 0.2625], ["H", 0.5, 0.3333, 0.2625], ["H", 0.6667, 0.6667, 0.2625], ["H", 0.8333, 0.0, 0.2625], ["H", 0.6667, 0.1667, 0.2625], ["H", 0.8333, 0.5, 0.2625], ["H", 0.0, 0.8333, 0.2625], ["H", 0.0, 0.3333, 0.2625], ["O", 0.3633, 0.9643, 0.9115], ["O", 0.3205, 0.7213, 0.866], ["O", 0.8379, 0.1467, 0.6476], ["O", 0.6678, 0.1848, 0.9194], ["O", 0.2841, 0.4282, 0.6928], ["O", 0.9319, 0.5338, 0.8165], ["O", 0.6682, 0.32, 0.963], ["O", 0.6896, 0.9859, 0.6971], ["O", 0.1684, 0.9891, 0.7006], ["O", 0.2751, 0.9517, 0.8538], ["O", 0.0369, 0.717, 0.8723], ["Ta", 0.6872, 0.8733, 0.8912], ["O", 0.1259, 0.4016, 0.8002], ["O", 0.8614, 0.5076, 0.9183], ["O", 0.5393, 0.6697, 0.702], ["Ta", 0.2715, 0.3333, 0.8066], ["Ta", 0.4857, 0.1493, 0.9313], ["O", 0.7171, 0.7236, 0.9107], ["Ta", 0.014, 0.1705, 0.9337], ["O", 0.9397, 0.5384, 0.7559], ["O", 0.1722, 0.3408, 0.962], ["Al", 0.2754, 0.5345, 0.8736], ["O", 0.6624, 0.3814, 0.77], ["O", 0.8481, 0.837, 0.8611], ["Ta", 0.0294, 0.862, 0.6785], ["Al", 0.3385, 0.5015, 0.945], ["O", 0.9495, 0.2956, 0.9121], ["Al", 0.2307, 0.8188, 0.8823], ["O", 0.8279, 0.9939, 0.7979], ["Al", 0.0874, 0.5183, 0.8223], ["Ta", 0.4836, 0.4854, 0.6914], ["O", 0.7652, 0.0639, 0.8721], ["Al", 0.8235, 0.9906, 0.6647], ["O", 0.524, 0.1398, 0.7245], ["O", 0.6883, 0.3567, 0.6472], ["Ta", 0.0175, 0.6683, 0.9376], ["O", 0.9962, 0.0064, 0.9634], ["Ta", 0.9487, 0.1994, 0.7899], ["Ta", 0.8863, 0.2666, 0.8697], ["O", 0.0895, 0.4897, 0.7083], ["Ta", 0.7337, 0.7985, 0.7874], ["O", 0.1417, 0.336, 0.6461], ["O", 0.479, 0.4962, 0.9633], ["Al", 0.5717, 0.5927, 0.842], ["O", 0.4863, 0.4783, 0.6483], ["O", 0.8601, 0.888, 0.6933], ["Ta", 0.4856, 0.2521, 0.7526], ["Al", 0.6934, 0.8299, 0.711], ["O", 0.1103, 0.1768, 0.7845], ["O", 0.8549, 0.1981, 0.9635], ["Ta", 0.5253, 0.014, 0.6929], ["O", 0.5378, 0.2479, 0.8411], ["O", 0.536, 0.7439, 0.799], ["O", 0.1349, 0.191, 0.9058], ["O", 0.8471, 0.6638, 0.6464], ["O", 0.3405, 0.6645, 0.962], ["O", 0.4774, 0.9762, 0.9626], ["Ta", 0.4265, 0.784, 0.8268], ["O", 0.6773, 0.5161, 0.6957], ["O", 0.4875, 0.2757, 0.9025], ["O", 0.973, 0.6756, 0.6952], ["O", 0.6992, 0.8128, 0.7487], ["O", 0.2431, 0.6796, 0.8108], ["O", 0.6776, 0.8428, 0.6467], ["O", 0.486, 0.974, 0.8193], ["Ta", 0.3814, 0.0892, 0.8257], ["O", 0.8553, 0.6872, 0.9646], ["O", 0.9987, 0.4947, 0.6485], ["O", 0.986, 0.9918, 0.6467], ["O", 0.1575, 0.8103, 0.9659], ["Al", 0.6126, 0.348, 0.8738], ["O", 0.1945, 0.708, 0.9172], ["O", 0.4094, 0.374, 0.7795], ["O", 0.1541, 0.8526, 0.647], ["Al", 0.9387, 0.4086, 0.7317], ["Al", 0.3811, 0.8254, 0.9359], ["O", 0.6651, 0.5323, 0.8665], ["O", 0.5741, 0.7535, 0.8555], ["O", 0.0931, 0.4441, 0.8589], ["O", 0.2679, 0.1891, 0.83], ["O", 0.4979, 0.0193, 0.65], ["Ta", 0.8331, 0.5579, 0.7854], ["O", 0.8879, 0.2447, 0.826], ["O", 0.6739, 0.6073, 0.8095], ["O", 0.8515, 0.9887, 0.9189], ["Ta", 0.1729, 0.4907, 0.6724], ["O", 0.7792, 0.3519, 0.8699], ["O", 0.3712, 0.4929, 0.8406], ["Ta", 0.859, 0.7006, 0.8825], ["O", 0.9744, 0.8087, 0.9189], ["O", 0.3105, 0.6508, 0.6488], ["Al", 0.8365, 0.8325, 0.9433], ["O", 0.4334, 0.3385, 0.7223], ["O", 0.323, 0.5095, 0.9077], ["Al", 0.8195, 0.3282, 0.9397], ["O", 0.3615, 0.1625, 0.9626], ["O", 0.8871, 0.7535, 0.7783], ["O", 0.3807, 0.1075, 0.7818], ["O", 0.6944, 0.83, 0.9645], ["O", 0.9037, 0.2599, 0.7551], ["O", 0.5292, 0.8415, 0.9127], ["Ta", 0.8232, 0.4999, 0.6769], ["O", 0.8113, 0.3589, 0.7032], ["O", 0.9851, 0.4976, 0.964], ["O", 0.3885, 0.8469, 0.7036]]}, "definitions": "The barrier for holes is the channel's valence edge less the insulator's, and that for electrons is the insulator's conduction edge less the channel's. By our own rule, the glass's valence edge passes over one filled level for every 20 anions, which in oxides usually puts it 0.2 to 0.7 eV under the highest, and with nitrogen can put it further. Its conduction edge passes over up to as many empty levels that are spread over fewer than ten atoms.", "notes_on_the_results": {"known_limit": "Against 12 measured cases on GaN and SiC, ten of this method's conduction edges were within about 0.8 eV, as often high as low. MgO's was about 3 eV too low, and that of an oxide of Al and Ti 1.5 eV too high. So a change in the barrier for electrons between insulators was no better than predicting none. "}, "run_times": ["r²SCAN and HSE06 on the channel's crystal (8 atoms): 8 s on 16 vCPUs (Intel Xeon).", "melt, quench and vibrations of the glass with PET-MAD, 6 runs (105 atoms): 1,544 to 1,998 s each on 4 vCPUs (AMD EPYC, Intel Xeon).", "r²SCAN relaxation of the glass in the DFT code, 6 runs (105 atoms): 143 to 488 s each on 16 vCPUs (AMD EPYC).", "levels of the glass in the DFT code, once with HSE06 and twice with dielectric-dependent PBE0, 6 runs (105 atoms): 181 to 343 s each on 16 vCPUs (AMD EPYC).", "melt and quench of the insulator on the channel with PET-MAD, 10 runs (273 atoms): 668 to 1,260 s each on 16 vCPUs (AMD EPYC, Intel Xeon).", "r²SCAN relaxation of the stack in the DFT code, 10 runs (369 atoms): 158 to 408 s each on 16 vCPUs (AMD EPYC, Intel Xeon)."]}